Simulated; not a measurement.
{"formula": "Sr2GeAsN", "space_group": "P2_1/m", "property": "spin–orbit splittings at the band edges", "method": {"name": "r²SCAN with spin–orbit coupling", "program": "dft", "known_error": "In our tests on 11 semiconductors with no atom heavier than tellurium, r²SCAN's split-off energies were typically 5% under the measured ones (in Carrier and Wei, arXiv:cond-mat/0403409), while its gaps are usually too narrow, and its spin splittings have had only one test against measurement (Sakano et al., arXiv:1205.3005)."}, "notes": ["The bands, and so the gap, were made self-consistent with spin–orbit coupling, with no atom moved.", "The crystal has an inversion, which with time reversal keeps every level twofold, so no band's spins are split.", "Coordinates of k are in the reciprocal axes of the conventional cell."], "caution": "The crystal's structure or ground state is in some doubt; see the notes after the results.", "structure": {"cell": {"a": 6.711, "b": 3.978, "c": 9.314, "beta": 108.4}, "sites": [["Sr", "2e", 0.2015, 0.25, 0.4502], ["Sr", "2e", 0.2108, 0.25, 0.8746], ["Ge", "2e", 0.5447, 0.25, 0.3108], ["As", "2e", 0.6827, 0.25, 0.8346], ["N", "2e", 0.823, 0.25, 0.3155]], "relaxed_in": "r²SCAN", "starting_structure": "a calculated one from the Alexandria database"}, "values": {"r²SCAN_gap_without_the_coupling_eV": 0.36, "r²SCAN_gap_with_the_coupling_eV": 0.36, "valence_top_at": "near k = (0, 0.11, 0)", "conduction_bottom_at": "zone-boundary point k = (0.5, 0, −0.5)", "valence_spin_splitting_meV": 0, "valence_spin_splitting_coefficient_α_eV_Å": 0, "conduction_spin_splitting_meV": 0, "conduction_spin_splitting_coefficient_α_eV_Å": 0}, "ground_state": {"method": "r²SCAN", "program": "dft", "energy_above_hull_meV_per_atom": 103, "magnetic_order": "none"}, "notes_on_the_results": {"notes": ["Without the coupling, neither edge is a threefold level that lies clear of the other bands, so no split-off energy is given.", "The remaining notes are on the crystal's structure and ground state.", "In r²SCAN, a gap as narrow as this crystal's is often half the real one, or less."]}, "run_times": {"this_property": ["r²SCAN+SOC single point with band energies (10 atoms, 60 k-points, with a search for the band edges): 4.4 min on 16 vCPUs (Intel Xeon)."]}}